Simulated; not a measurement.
{"formula": "Ba5(BO3)3Cl", "space_group": "C222_1", "property": "refractive index and optical absorption", "method": {"name": "r²SCAN by independent particles, moved to HSE06's gap, without excitons, local fields, phonons or spin–orbit coupling", "program": "dft", "known_error": "In our tests on 54 crystals with direct gaps over 1.2 eV, it missed the refractive index measured below the gap by 3% on average, while Abbe numbers were about a quarter too high, and absorption near the edge was often only half the measured."}, "notes": ["The remaining notes are on the crystal's structure and ground state.", "The gap in r²SCAN is typically 20 to 30% too narrow, by our tests."], "structure": {"cell": {"a": 10.491, "b": 14.918, "c": 7.914}, "sites": [["Ba", "4a", 0.2392, 0, 0], ["Ba", "4b", 0, 0.3631, 0.25], ["Ba", "4b", 0, 0.6411, 0.25], ["Ba", "8c", 0.1349, 0.1297, 0.5575], ["B", "4a", 0.6267, 0, 0], ["B", "8c", 0.1945, 0.2095, 0.9692], ["O", "4a", 0.4938, 0, 0], ["O", "8c", 0.1208, 0.1492, 0.8804], ["O", "8c", 0.1433, 0.2917, 0.0142], ["O", "8c", 0.1796, 0.3117, 0.5098], ["O", "8c", 0.1901, 0.4992, 0.8471], ["Cl", "4b", 0, 0.0471, 0.25]], "relaxed_in": "r²SCAN", "starting_structure": "a calculated one from the Materials Project"}, "values": {"refractive_index_at_long_wavelengths": 1.74, "electronic_permittivity": 3.03, "refractive_index_at_589_nm": 1.76, "refractive_index_at_589_nm_by_polarisation": {"along a": 1.77, "along b": 1.76, "along c": 1.75}, "birefringence_at_long_wavelengths": 0.011, "birefringence_at_589_nm": 0.011, "abbe_number": 54, "onset_of_direct_absorption_at_1_per_μm_eV": 6.17, "onset_above_band_gap_eV": 0.82, "onset_of_direct_absorption_at_10_per_μm_eV": 7.01, "direct_absorption_at_589_nm_per_μm": 0, "efficiency_of_an_ideal_solar_cell_0.5_μm_thick_by_direct_absorption_percent": 0.0}, "ground_state": {"method": "r²SCAN", "program": "dft", "energy_above_hull_meV_per_atom": 0, "magnetic_order": "none"}, "notes_on_the_results": {"notes": ["Every transition is moved up by 1.08 eV, which makes the least direct gap 5.46 eV, as in HSE06. The band gap in HSE06 is 5.35 eV, and without phonons nothing is absorbed between the two.", "The transition across r²SCAN's least direct gap, at Γ, is weak: its Kane energy 2|p|²/m is 0.01 eV, as a mean over polarisations (0.00 along a, 0.00 along b and 0.04 along c). That is summed over the 2 transitions within about 0.03 eV of the lowest. The first transition at that point whose mean Kane energy is 1 eV or more lies 2.11 eV higher.", "Direct absorption that is under 1 per μm, but can still matter in a thick piece, begins at the least direct gap of 5.46 eV.", "The polarisations' onsets lie close together: their spread, from where one reaches 1 per μm to where all do, is 0.02 eV.", "Up to 12 eV, the mean ε₂, smoothed, has a peak of 3.9 at 9.6 eV.", "The onsets share the error of HSE06's gap. In our tests on crystals other than halides to which it gave 4 to 6 eV, HSE06 missed 14 measured band gaps by 0.4 eV on average, nearly always too narrow, and 28 edges of absorption by as much, either way."]}, "run_times": {"this_property": ["HSE06 single point with band energies (36 atoms, 8 k-points, bands at 2 k-points): 71 s on 16 vCPUs (AMD EPYC).", "r²SCAN single point with independent-particle optics, 2 runs (36 atoms, 36 k-points): 35 s (1 k-point for the optics, 118 empty bands) and 10 min (174 empty bands) on 16 vCPUs (AMD EPYC).", "Together these used 3.2 vCPU-hours."]}}